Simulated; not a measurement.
{"formula": "NiZn", "space_group": "P4/mmm", "property": "optical response and colour of a metal", "method": {"name": "r²SCAN", "program": "dft", "known_error": "In our tests on 21 metals, its reflectance near 633 nm missed the measured one by 4 percentage points in the median, but by 19 to 28 in copper, TiN and AuAl₂, and in an earlier test by 38 in VN."}, "notes": ["The spectrum is that of independent particles, without local fields or spin–orbit coupling. The free electrons' damping isn't calculated, but taken as 0.1 eV. The transitions between bands are smeared by 0.1 eV, and their lifetimes, which would smooth peaks and dips, are left out.", "A reflectance is a flat surface's at normal incidence, and the colour is that of its mirror reflection in daylight. They and ε are means over polarisations. The film is free-standing and has that mean ε, and the sunlight is AM1.5G. The sphere is far smaller than the wavelength, and a value for a range is a mean over photon energy.", "The lowest plasmon is taken as the first energy at which ε₁ rises through zero with an ε₂ under 2, or under 5 if that zero is sharp. The strongest peak of energy loss can lie far higher. Over 8 eV ε₁ often grazes zero, so the plasmon can be many eV wide, and another zero could have counted. Its energy hasn't been tested against measurement."], "caution": "The crystal's structure or ground state is in some doubt; see the notes after the results.", "values": {"unscreened_plasma_energy_of_free_electrons_eV": 6.47, "least_unscreened_plasma_energy_over_polarisations_eV": 5.51, "polarisation_of_plasmon_and_onset": "along c", "lowest_plasmon_eV": 13.28, "interband_onset_eV": null, "reflectance_percent": {"450 nm": 44, "550 nm": 57, "633 nm": 63, "650 nm": 63}, "permittivity_at_633_nm": {"ε1": -8.6, "ε2": 14}, "interband_ε2": {"0.5 eV": 12, "0.75 eV": 19, "1 eV": 23, "1.25 eV": 22, "1.5 eV": 19, "2 eV": 13, "3 eV": 6.4, "5 eV": 6.4}, "plasmonic_quality_−ε1/ε2_at_633_nm": 0.59, "colour_CIELAB": {"L*": 80, "a*": 0, "b*": 13, "C*": 13}, "sunlight_absorbed_by_an_opaque_piece_percent": 37, "daylight_through_a_10_nm_film_percent": 35, "width_of_hyperbolic_range_eV": 0.0, "absorption_of_a_small_sphere_in_water_um2_per_um3": {"400 to 700 nm": 26, "700 to 1350 nm": 5.2}, "mean_interband_ε2_from_800_to_2500_nm": 20}, "structure": {"cell": {"a": 2.691, "c": 3.192}, "sites": [["Ni", "1a", 0, 0, 0], ["Zn", "1d", 0.5, 0.5, 0.5]], "relaxed_in": "r²SCAN", "starting_structure": "a measured one from the Crystallography Open Database"}, "ground_state": {"method": "r²SCAN", "program": "dft", "energy_above_hull_meV_per_atom": 0, "magnetic_order": "none"}, "notes_on_the_results": {"notes": ["The free electrons' plasma energy is 6.47 eV (5.5 across c and 8.1 along c). The plasmon is given for light polarised along c, where the crystal conducts best. That polarisation's ε₁ first rises through zero at 3.07 eV, but with an ε₂ of 6.0 that is too damped to count as a plasmon. The lowest zero that is sharp, or has little loss, is the plasmon at 13.28 eV.", "Up to 8 eV, the mean ε₂ of the transitions between bands has local peaks of 23 at 1.1 eV, 19 at 4.1 eV and 6.5 at 6.1 eV. For light polarised along c, the ε₂ of the transitions between bands is already over 1 at 0.3 eV, the lowest energy that is looked at, so no onset is given. A clear window, in which it stays under 1 just above the plasmon, is looked for only where the plasmon lies under 5 eV.", "At 633 nm, depending on the polarisation, it reflects 60% across c and 69% along c, a contrast of 9 points.", "Between 0.5 and 5 eV, a small sphere of it in water absorbs with its most prominent peak at 2.92 eV, where its cross-section for each volume is 39 μm² per μm³ and ε is −2.0 + 6.3i for the polarisation that absorbs most. By 5 eV that cross-section has risen further, to 84. The sphere's plasmon needs ε₁ near −3.5 and a small ε₂.", "From 3.80 eV to 4.13 eV, ε₁ is negative for one polarisation and positive for another, and that is the widest of several such stretches. But to count as hyperbolic it has to be larger in size than ε₂ in both, and no such range is 0.05 eV wide. Within that stretch it comes nearest at 4.03 eV, where ε is 9.3 + 22i across c and −4.5 + 12i along c.", "The remaining notes are on the crystal's structure and ground state.", "Its volume ends 5% smaller than in the measured structure from which it began, which is beyond the usual error."]}, "run_times": {"this_property": ["r²SCAN single point with independent-particle optics (2 atoms, 2,592 k-points, 14 empty bands): 2.1 min on 4 vCPUs (AMD EPYC)."]}}